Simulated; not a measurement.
{"formula": "Np5PS4", "space_group": "I4/m", "property": "band gap", "method": {"name": "HSE06, without phonons or spin–orbit coupling", "program": "dft", "known_error": "In our tests HSE06 left no gap in two magnets that are measured to have one of about 1 eV or more."}, "notes": ["The calculation keeps the crystal's symmetry, so it could miss a gap that needs orbitals or charges to order, or atoms to pair.", "The remaining notes are on the crystal's structure and ground state.", "A partly filled 5f shell has several states in r²SCAN, and a calculation can end in one that is up to 0.1 eV per atom above the lowest, with another gap and another ranking of the magnetic orders. In our tests, r²SCAN's volumes for metals with moments on uranium, plutonium or americium ran from 6% too small to 15% too large.", "The ground state's moments on neptunium are the spins alone, without the orbital moments that spin–orbit coupling brings. The real moments on neptunium, and their order, may be quite different, and in many such metals they vanish.", "DFT can miss strong correlation in the 5f bands of neptunium, so the real states at the Fermi level may be quite different.", "r²SCAN can give a metal moments that are too large, or that the real one lacks, and can choose the wrong order."], "caution": "Some of these results are doubtful; see the notes after them.", "values": {"band_gap_eV": 0.0}, "structure": {"cell": {"a": 8.987, "c": 5.683}, "sites": [["Np", "2a", 0, 0, 0], ["Np", "8h", 0.2012, 0.4001, 0], ["P", "2b", 0, 0, 0.5], ["S", "8h", 0.0997, 0.6993, 0]], "relaxed_in": "r²SCAN", "starting_structure": "a calculated one from the Alexandria database"}, "ground_state": {"method": "r²SCAN", "program": "dft", "energy_above_hull_meV_per_atom": 2, "band_gap_eV": 0.0, "band_gap_with_spin_orbit_eV": 0.0, "magnetic_order": "antiferromagnetic"}, "notes_on_the_results": {"notes": ["HSE06's state is the lower of two that were found with the d or f orbitals filled differently, by 3 meV per atom.", "The remaining notes are on the crystal's structure and ground state.", "In its magnetic order, a distortion strains the crystal by up to 0.7% and shifts atoms by up to 0.01 Å, which is averaged out in the structure that is given."]}, "run_times": {"this_property": ["HSE06 single point with band energies, with its SCF unconverged (20 atoms, 40 k-points, bands at 12 k-points, spin-polarised): 2.9 min on 32 vCPUs (AMD EPYC).", "HSE06 single point with band energies, 2 runs (20 atoms, 40 k-points, bands at 12 k-points, spin-polarised): 51 min to 2.9 h each on 32 vCPUs (AMD EPYC).", "PBEsol+U single point, 3 runs (20 atoms, 8 k-points, spin-polarised): 25 s to 6.1 min each on 4 vCPUs (AMD EPYC), summing to 7.7 min.", "PBEsol+U search for the lowest filling of the orbitals (20 atoms, 8 k-points, spin-polarised, light settings): 3.5 min on 4 vCPUs (AMD EPYC).", "Together these used 121 vCPU-hours."]}}